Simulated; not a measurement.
{"formula": "Gd2O2BrCl", "space_group": "P4mm", "property": "magnetic ground state among collinear orders", "method": {"name": "r²SCAN+rVV10", "program": "dft", "known_error": "On compounds whose moments are Gd's in our tests, it told rightly whether a magnet has a net moment or is an antiferromagnet in 74 of 88, and gave a net moment to 14 of the 68 antiferromagnets. Its competing phases and elements may have used any of our builds. Put on one zero, their energies agreed within 0.13 meV per atom in nine of ten, but about one magnetic run in fifty ended in another state."}, "notes": ["The moments are spins alone, and a site's is that within a sphere whose radius is about 0.4 of its atom's shortest bond.", "A label such as Gd1 counts that element's sites, in the structure's order.", "The gap in r²SCAN+rVV10 is typically 20 to 30% too narrow, by our tests."], "caution": "Some of these results are doubtful; see the notes after them.", "structure": {"cell": {"a": 3.906, "c": 7.246}, "sites": [["Gd", "1a", 0, 0, 0], ["Gd", "1b", 0.5, 0.5, 0.3192], ["O", "2c", 0.5, 0, 0.1623], ["Br", "1a", 0, 0, 0.5351], ["Cl", "1b", 0.5, 0.5, 0.8181]], "relaxed_in": "r²SCAN+rVV10", "starting_structure": "a calculated one from the Open Quantum Materials Database"}, "values": {"magnetic_order": "ferrimagnetic", "kind_of_order_is_decided_in_this_method": true, "net_moment_μB_per_formula_unit": 0.0, "site_moments_μB": {"Gd1": 6.86, "Gd2": -6.85}, "list_of_orders": [{"order": "spins opposed in all of the Gd1–Gd2 pairs at 3.60 Å, none at 5.65 Å and all of the Gd1–Gd1 pairs at 7.25 Å", "energy_meV_per_magnetic_atom": -4.5}, {"order": "the ground state's order (spins opposed in all of the Gd1–Gd2 pairs at 3.60 Å, all at 5.65 Å and none of the Gd1–Gd1 pairs at 7.25 Å)", "energy_meV_per_magnetic_atom": -4.4}, {"order": "spins opposed in half of the Gd1–Gd2 pairs at 3.60 Å, half at 5.65 Å and none of the Gd1–Gd1 pairs at 7.25 Å", "energy_meV_per_magnetic_atom": -3.7}, {"order": "parallel spins", "energy_meV_per_magnetic_atom": 0}]}, "ground_state": {"method": "r²SCAN+rVV10", "program": "dft", "energy_above_hull_meV_per_atom": 9}, "notes_on_the_results": {"notes": ["By their coarse meshes of k-points, the list's energies can be several meV off.", "The crystal's strongest bonds, judged by their lengths, formed layers before its relaxation, and now form a three-dimensional network.", "Its opposed Gd moments are equal, as in an antiferromagnet, and it counts as ferrimagnetic only because no symmetry relates their sites. Spins are opposed in all of the Gd1–Gd2 pairs at 3.60 Å and in none of the Gd1–Gd1 pairs at 3.91 Å.", "No state is clearly lower than this one, of those found from 15 collinear starts. The list's distances and energies, per Gd, are from rougher runs with fewer k-points, on the structure relaxed from parallel spins. With the full k-points, and relaxed only where that promised a gain, this state lies 4.4 meV per Gd below parallel spins. Relaxing this order promised next to no gain, so its structure is the one to which the parallel start relaxed. The list leaves out further states, from −3.7 up."]}}